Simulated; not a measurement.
{"formula": "Ni4Ge3Si", "space_group": "P2_1/m", "property": "phonon spectrum", "method": {"name": "harmonic phonons by finite displacements in r²SCAN", "program": "The DFT code for the forces and phonopy 4.13 for the interpolation, with our own scripts for the force constants and sums", "known_error": "In our tests on crystals that r²SCAN makes metals without moments, the entropy at 298 K was typically 2% from the measured one and at worst 13% too low (13 crystals), the highest optical frequency at Γ, without any longitudinal shift, typically 4% and at worst 14% (14), and the zone's boundary wasn't tested."}, "notes": ["The force constants are from frozen waves at 10 distinct wavevectors, on a superlattice that is at least 10 Å across.", "The k-mesh stands for a supercell 37 Å across, and not the 48 or more that we aim at in a metal, to keep within our limits on one calculation's memory and time.", "The electrons are smeared by 0.15 eV, which weakens any anomaly that comes from the Fermi surface.", "The sums over the modes are given whether or not the crystal survives to each temperature, and leave out anharmonicity, thermal expansion and the electrons' part.", "The k-points can move a metal's low modes far: in our tests a denser mesh raised one by half in one metal, and made a large imaginary one real in another.", "An instability that the Fermi surface causes between the calculated wavevectors could be missed, as could a weak one to a uniform strain.", "The Debye temperature is that of a Debye spectrum with the same mean frequency, and can lie far from the usual one, which rests on the sound waves.", "The dispersion's lines are in the reciprocal axes of the conventional cell, and run from Γ up to the wave that doubles the primitive cell. A point with * is interpolated, which is least sure for the lowest branches, and can make a real mode imaginary.", "Wavevectors q are in the reciprocal axes of the conventional cell."], "values": {"has_imaginary_modes": false, "highest_frequency_cm-1": 380, "optical_frequencies_at_gamma_cm-1": [80, 85, 100, 104, 117, 132, 133, 152, 155, 158, 161, 162, 163, 164, 166, 171, 181, 188, 192, 195, 199, 204, 208, 210, 212, 215, 221, 225, 232, 242, 246, 249, 251, 260, 267, 272, 276, 284, 286, 293, 297, 310, 311, 376, 380], "frequencies_at_zone_boundary_cm-1": {"q = (0, 0, 1/2)": [46, 48, 55, 56, 72, 72, 103, 111, 136, 140, 153, 153, 158, 160, 165, 167, 167, 169, 171, 174, 192, 193, 196, 202, 203, 204, 210, 214, 214, 220, 228, 230, 241, 246, 249, 251, 261, 267, 272, 276, 286, 290, 291, 292, 310, 311, 378, 379], "q = (1/2, 0, 0)": [87, 92, 106, 106, 106, 109, 115, 119, 124, 124, 125, 131, 132, 141, 146, 146, 156, 168, 183, 185, 190, 198, 199, 208, 210, 213, 214, 220, 220, 222, 227, 229, 230, 231, 235, 237, 260, 266, 271, 273, 276, 278, 287, 293, 309, 310, 374, 376], "q = (1/2, 0, 1/2)": [94, 94, 98, 99, 108, 112, 112, 113, 124, 126, 130, 131, 134, 142, 142, 143, 170, 175, 177, 177, 190, 190, 195, 206, 209, 214, 220, 221, 223, 224, 227, 228, 229, 230, 235, 236, 260, 264, 268, 275, 276, 277, 289, 291, 310, 310, 375, 376], "q = (1/2, 1/2, 0)": [98, 98, 108, 108, 113, 113, 115, 115, 140, 140, 144, 144, 146, 146, 152, 152, 165, 165, 177, 177, 188, 188, 196, 196, 199, 199, 202, 202, 210, 210, 232, 232, 245, 245, 259, 259, 266, 266, 267, 267, 276, 276, 288, 288, 345, 345, 364, 364], "q = (1/2, 1/2, 1/2)": [100, 100, 108, 108, 112, 112, 113, 113, 140, 140, 143, 143, 149, 149, 152, 152, 169, 169, 175, 175, 181, 181, 192, 192, 198, 198, 208, 208, 211, 211, 232, 232, 246, 246, 257, 257, 265, 265, 269, 269, 276, 276, 288, 288, 345, 345, 364, 364], "q = (0, 1/2, 1/2)": [103, 103, 105, 105, 124, 124, 125, 125, 144, 144, 148, 148, 154, 154, 163, 163, 168, 168, 178, 178, 189, 189, 194, 194, 204, 204, 212, 212, 224, 224, 233, 233, 247, 247, 251, 251, 268, 268, 278, 278, 283, 283, 289, 289, 348, 348, 366, 366], "q = (0, 1/2, 0)": [104, 104, 109, 109, 112, 112, 130, 130, 144, 144, 149, 149, 152, 152, 157, 157, 172, 172, 183, 183, 188, 188, 194, 194, 196, 196, 214, 214, 223, 223, 235, 235, 246, 246, 253, 253, 264, 264, 280, 280, 284, 284, 288, 288, 348, 348, 366, 366]}, "dispersion_cm-1": {"(ζ, 0, 0)": {"ζ = 0": [0, 0, 0, 80, 85, 100, 104, 117, 132, 133, 152, 155, 158, 161, 162, 163, 164, 166, 171, 181, 187, 192, 195, 199, 204, 208, 210, 212, 215, 221, 225, 232, 242, 246, 249, 251, 260, 267, 272, 276, 284, 286, 293, 297, 310, 311, 376, 380], "ζ = 1/4*": [58, 59, 84, 87, 93, 93, 98, 123, 130, 136, 140, 143, 148, 148, 155, 157, 160, 167, 175, 183, 187, 194, 201, 206, 206, 213, 214, 215, 221, 222, 226, 229, 231, 237, 244, 247, 263, 267, 270, 272, 278, 284, 288, 296, 310, 311, 375, 378], "ζ = 1/2": [87, 92, 106, 106, 106, 109, 115, 119, 124, 124, 125, 131, 132, 141, 146, 146, 156, 168, 183, 185, 190, 198, 199, 208, 210, 213, 214, 220, 220, 222, 227, 229, 230, 231, 235, 237, 260, 266, 271, 273, 276, 278, 287, 293, 309, 310, 374, 376]}, "(0, ζ, 0)": {"ζ = 0": [0, 0, 0, 80, 85, 100, 104, 117, 132, 133, 152, 155, 158, 161, 162, 163, 164, 166, 171, 181, 187, 192, 195, 199, 204, 208, 210, 212, 215, 221, 225, 232, 242, 246, 249, 251, 260, 267, 272, 276, 284, 286, 293, 297, 310, 311, 376, 380], "ζ = 1/4*": [77, 86, 89, 91, 111, 113, 115, 121, 130, 139, 139, 147, 148, 150, 162, 166, 167, 170, 171, 180, 186, 187, 190, 194, 202, 203, 208, 210, 216, 219, 239, 239, 246, 246, 252, 257, 261, 266, 273, 276, 282, 285, 288, 290, 330, 333, 371, 372], "ζ = 1/2": [104, 104, 109, 109, 112, 112, 130, 130, 144, 144, 149, 149, 152, 152, 157, 157, 172, 172, 183, 183, 188, 188, 194, 194, 196, 196, 214, 214, 223, 223, 235, 235, 246, 246, 253, 253, 264, 264, 280, 280, 284, 284, 288, 288, 348, 348, 366, 366]}, "(0, 0, ζ)": {"ζ = 0": [0, 0, 0, 80, 85, 100, 104, 117, 132, 133, 152, 155, 158, 161, 162, 163, 164, 166, 171, 181, 187, 192, 195, 199, 204, 208, 210, 212, 215, 221, 225, 232, 242, 246, 249, 251, 260, 267, 272, 276, 284, 286, 293, 297, 310, 311, 376, 380], "ζ = 1/4*": [24, 29, 37, 66, 80, 96, 103, 115, 124, 147, 149, 155, 158, 161, 163, 165, 166, 168, 170, 178, 190, 192, 195, 200, 203, 206, 212, 212, 215, 220, 227, 232, 241, 246, 249, 251, 260, 267, 272, 276, 284, 287, 293, 295, 310, 311, 376, 379], "ζ = 1/2": [46, 48, 55, 56, 72, 72, 103, 111, 136, 140, 153, 153, 158, 160, 165, 167, 167, 169, 171, 174, 192, 193, 196, 202, 203, 204, 210, 214, 214, 220, 228, 230, 241, 246, 249, 251, 261, 267, 272, 276, 286, 290, 291, 292, 310, 311, 378, 379]}}, "density_of_states": {"bin_width_cm-1": 20, "percent_of_modes": [0, 0, 1, 2, 4, 9, 7, 9, 8, 11, 10, 8, 7, 10, 6, 1, 2, 1, 4]}, "mean_frequency_cm-1": 203, "mean_frequency_by_element_cm-1": {"Ni": 196, "Ge": 182, "Si": 296}, "debye_temperature_of_the_mean_frequency_K": 390, "widest_gap_cm-1": 16, "branch_groups": [{"branches": 44, "range_cm-1": [0, 297], "kinetic_energy_percent": {"Ni": 53, "Ge": 41}}, {"branches": 2, "range_cm-1": [309, 348], "kinetic_energy_percent": {"Si": 82, "Ni": 16}}, {"branches": 2, "range_cm-1": [364, 380], "kinetic_energy_percent": {"Si": 83, "Ni": 17}}], "zero_point_energy_meV_per_atom": 37.8, "vibrational_free_energy_meV_per_atom": {"50 K": 38, "100 K": 35, "200 K": 21, "298 K": -4, "600 K": -121, "1000 K": -336}, "vibrational_entropy_J_per_K_mol_atoms": {"50 K": 1.7, "100 K": 7.6, "200 K": 19.7, "298 K": 28.4, "600 K": 45.0, "1000 K": 57.6}, "isochoric_heat_capacity_J_per_K_mol_atoms": {"50 K": 4.5, "100 K": 13.2, "200 K": 20.7, "298 K": 22.8, "600 K": 24.4, "1000 K": 24.7}, "isochoric_specific_heat_at_298_K_J_per_g_K": 0.38, "mean_on_site_force_constant_N_per_m": {"Ni": 147, "Ge": 159, "Si": 155}, "rms_displacement_along_one_axis_at_298_K_Å": {"Ni": 0.073, "Ge": 0.072, "Si": 0.075}, "rms_displacement_along_one_axis_at_0_K_Å": {"Ni": 0.041, "Ge": 0.039, "Si": 0.048}, "rms_displacement_by_axis_at_298_K_Å": {"Ni": {"a": 0.069, "b": 0.08, "c": 0.071}, "Ge": {"a": 0.071, "b": 0.071, "c": 0.074}, "Si": {"a": 0.074, "b": 0.073, "c": 0.076}}}, "structure": {"cell": {"a": 5.28, "b": 3.406, "c": 11.514, "beta": 90.03}, "sites": [["Ni", "2e", 0.001, 0.25, 0.0984], ["Ni", "2e", 0.482, 0.25, 0.1567], ["Ni", "2e", 0.502, 0.25, 0.6577], ["Ni", "2e", 0.9933, 0.25, 0.5986], ["Ge", "2e", 0.3103, 0.25, 0.4579], ["Ge", "2e", 0.3122, 0.25, 0.9554], ["Ge", "2e", 0.8114, 0.25, 0.2903], ["Si", "2e", 0.8144, 0.25, 0.7921]], "relaxed_in": "r²SCAN", "starting_structure": "an ordered model of a disordered alloy, made by putting other elements into a structure from the Materials Project or the Crystallography Open Database and relaxing it with the learned potential PET-OMat"}, "ground_state": {"method": "r²SCAN", "program": "dft", "energy_above_hull_meV_per_atom": 21, "magnetic_order": "none"}, "notes_on_the_results": {"notes": ["The zone's boundary is listed only where a wave doubles the cell. The softest mode there has 51% of its kinetic energy on Ge and 46% on Ni, and moves the atoms mostly along b."]}, "run_times": {"this_property": ["r²SCAN single point, 177 runs: from 14 s (16 atoms, 192 k-points) to 4.5 min (64 atoms, 48 k-points) on 16 vCPUs (AMD EPYC), summing to 3.7 h.", "phonopy, phonon spectrum and thermal properties from given force constants (16 atoms): 3 s on 4 vCPUs (AMD EPYC).", "phonopy, phonon density of states from given force constants (16 atoms): 2 s on 4 vCPUs (AMD EPYC).", "phonopy, phonon dispersion from given force constants (16 atoms): 2 s on 4 vCPUs (AMD EPYC).", "Together these used 60 vCPU-hours."]}}